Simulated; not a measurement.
{"formula": "MgSi2B12", "space_group": "Pnma", "property": "Seebeck coefficient against doping and temperature", "of": {"carriers": "electrons"}, "method": {"name": "Boltzmann equation at a constant relaxation time, on HSE06's bands with spin–orbit coupling, as our own script fitted them to its levels and r²SCAN's", "program": "The DFT code and BoltzTraP2 26.3.1", "known_error": "In our only tests with gaps over 1 eV in r²SCAN, on three oxides and TiCoSb, whose gaps reach 2.2 eV, it fell short of all 14 measured coefficients, typically by a third. Our checks add no k-points between the lines that a note describes, so a value can occasionally be off by several times what they show, above all where many bands cross near an edge, as in a supercell."}, "notes": ["Each mass is that of one parabolic band with as many electrons and the same conductivity or Seebeck coefficient.", "The values without an axis are for grains of all orientations side by side.", "While one sign of carrier conducts, the coefficient depends on how the relaxation time changes with energy, and not on its length. The second set of values has scattering in proportion to the density of states, which in doped crystals missed measurements by more, nearly always falling short, and sometimes had the wrong sign.", "The highest power factor is sought among the dopings of 10¹⁷ to 10²¹ per cm³ that give the coefficient the carriers' own sign, and leave the Fermi level within 0.5 eV of the gap.", "Doping only moves the Fermi level in the static crystal's bands, which is crude at 10²¹ per cm³. Phonon drag and polarons are left out, and whether the crystal can be so doped or so heated isn't calculated.", "The remaining notes are on the crystal's structure and ground state.", "The gap in r²SCAN is typically 20 to 30% too narrow, by our tests."], "structure": {"cell": {"a": 11.003, "b": 6.113, "c": 8.377}, "sites": [["Mg", "4c", 0.0709, 0.25, 0.1589], ["Si", "4c", 0.0817, 0.25, 0.8679], ["Si", "4c", 0.4155, 0.25, 0.1012], ["B", "4c", 0.1007, 0.25, 0.4454], ["B", "4c", 0.1534, 0.25, 0.6487], ["B", "4c", 0.3526, 0.25, 0.3454], ["B", "4c", 0.403, 0.25, 0.5569], ["B", "8d", 0.1693, 0.5148, 0.9668], ["B", "8d", 0.1728, 0.017, 0.5301], ["B", "8d", 0.2082, 0.5919, 0.1662], ["B", "8d", 0.213, 0.091, 0.3335]], "relaxed_in": "r²SCAN", "starting_structure": "a measured one from the Crystallography Open Database"}, "values": {"net_doping_per_cm3": [1e+18, 1e+19, 1e+20, 1e+21], "seebeck_coefficient_microvolt_per_K": {"300 K": [-511, -316, -139, -38], "600 K": [-604, -406, -216, -77], "900 K": [-660, -463, -269, -110]}, "seebeck_coefficient_with_scattering_by_density_of_states_microvolt_per_K": {"300 K": [-460, -266, -104, 2], "600 K": [-556, -360, -174, -20], "900 K": [-606, -408, -215, -47]}, "seebeck_coefficient_by_axis_microvolt_per_K": {"a": {"300 K": [null, null, -146, -40], "600 K": [-612, -414, -223, -78], "900 K": [-667, -469, -274, -110]}, "b": {"300 K": [-501, -305, -130, -33], "600 K": [-596, -399, -210, -71], "900 K": [-654, -456, -263, -105]}, "c": {"300 K": [-516, -320, -142, -40], "600 K": [-605, -407, -216, -81], "900 K": [-662, -464, -270, -116]}}, "conductivity_over_relaxation_time_1e18_per_ohm_m_s": {"300 K": [0.037, 0.37, 3.5, 31], "600 K": [0.035, 0.35, 3.4, 30], "900 K": [0.033, 0.33, 3.2, 29]}, "conductivity_over_relaxation_time_by_axis_1e18_per_ohm_m_s": {"a": {"300 K": [null, null, 3.6, 35], "600 K": [0.036, 0.36, 3.6, 34], "900 K": [0.035, 0.35, 3.5, 32]}, "b": {"300 K": [0.046, 0.45, 4.0, 33], "600 K": [0.039, 0.39, 3.7, 31], "900 K": [0.036, 0.36, 3.5, 30]}, "c": {"300 K": [0.031, 0.31, 3.0, 25], "600 K": [0.029, 0.29, 2.9, 25], "900 K": [0.028, 0.28, 2.7, 24]}}, "fermi_level_above_the_conduction_band_bottom_eV": {"300 K": [-0.09, -0.03, 0.06, 0.29], "600 K": [-0.23, -0.11, 0.02, 0.27], "900 K": [-0.4, -0.22, -0.03, 0.25]}, "conductivity_mass_in_electron_masses": {"300 K": [0.75, 0.76, 0.8, 0.9], "600 K": [0.81, 0.81, 0.83, 0.94], "900 K": [0.86, 0.86, 0.87, 0.98]}, "seebeck_mass_in_electron_masses": {"300 K": [1.1, 1.2, 1.2, 1.3], "600 K": [1.2, 1.2, 1.2, 1.3], "900 K": [1.2, 1.2, 1.2, 1.3]}, "highest_power_factor_over_relaxation_time_1e10_W_per_m_K2_s": {"300 K": 6.8, "600 K": 18, "900 K": 35}, "doping_at_that_power_factor_per_cm3": {"300 K": 1e+20, "600 K": 3e+20, "900 K": 8e+20}, "seebeck_coefficient_at_that_power_factor_microvolt_per_K": {"300 K": -134, "600 K": -133, "900 K": -120}, "gap_of_these_bands_eV": 2.63}, "ground_state": {"method": "r²SCAN", "program": "dft", "energy_above_hull_meV_per_atom": 0, "magnetic_order": "none"}, "notes_on_the_results": {"notes": ["The bands are r²SCAN's, corrected by a fit to HSE06's own levels at 35 k-points. Near the edges the fit misses a point that is left out of it by about 3 meV, on average.", "The bands have a gap of 2.63 eV, against a gap of 2.12 eV in r²SCAN with spin–orbit coupling.", "Within 0.3 eV of their bottom, the conduction bands have minima at a point near k = (0, 0.17, 0) (2 valleys). Here k is in the reciprocal axes of the conventional cell. Valleys with a barrier of under 15 meV between them count as one. Where two bands cross, the interpolation can make the crossing look like a valley.", "The sums count the calculated bands' states within 1.2 eV of the band edges, with BoltzTraP2's limit on the Fermi function's argument (fd._FD_XMAX) set to 60. For the second set, our script finds the mean squared velocity at each energy in bins of 0.005 meV, on up to eight randomly shifted k-meshes.", "BoltzTraP2 interpolated the bands from 546 k-points that symmetry leaves distinct, and misses further points near the edges by about 1 meV. The crystal's lattice planes lie up to 11.0 Å apart, so each k-point near a band edge was put on a line of 12 across the zone, at right angles to those planes. As a check, the sums were repeated with lines of half as many, and with a Fourier series that is smoother from one line to the next, each time with other random shifts. That changes the given tables of Seebeck coefficients and conductivities by 5% or less, with a coefficient's size taken as at least 86 μV/K and at most 500. Any that it changes by over 5%, or doesn't give, is null, as is an axis's coefficient wherever its conductivity is. So is any mass or power factor that rests on one, or itself changes by over 10%, or whose best doping isn't settled."]}, "run_times": {"this_property": ["r²SCAN+SOC single point with band energies, 7 runs (60 atoms, 16 k-points): from 27 s (bands at 5 k-points) to 88 s (bands at 61 k-points) on 16 vCPUs (AMD EPYC), summing to 6.8 min.", "Gaussian-process model of a hybrid's correction to the bands, 3 runs: 2 s each on 4 vCPUs (AMD EPYC), summing to 6 s.", "HSE06+SOC single point with band energies, 4 runs (60 atoms, 8 k-points, light settings): from 1.9 min to 2.4 min (both of those: bands at 6 k-points) on 32 vCPUs (AMD EPYC), summing to 8.8 min.", "r²SCAN+SOC single point with band energies, 5 runs (60 atoms, 16 k-points): from 3.7 min (bands at 68 k-points) to 9.4 min (bands at 69 k-points) on 16 vCPUs (Intel Xeon), summing to 32 min.", "BoltzTraP2, band interpolation and Boltzmann transport, 3 runs (60 atoms, 19 bands): from 19 s (546 irreducible k-points) to 23 s (421 irreducible k-points) on 4 vCPUs (Intel Xeon), summing to 64 s.", "BoltzTraP2, band interpolation and search for valleys (60 atoms, 19 bands, 209 irreducible k-points): 7 s on 4 vCPUs (Intel Xeon).", "Together these used 15 vCPU-hours."]}}